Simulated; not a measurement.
{"property": "capture of carriers at a defect's level", "host": "diamond", "formula": "C", "space_group": "Fd-3m", "defect": "Al on a site of C next to N on a site of C", "symbol": "Al_C–N_C", "level": "(0/-1)", "series": ["Capture at the levels of Al_C–N_C in diamond", "Capture at the (0/-1) level of Al_C in diamond, alone and with a neighbouring defect", "Capture at the (0/-1) level of N_C in diamond, alone and with a neighbouring defect"], "method": "Every value is calculated by DFT, and not measured, in our plane-wave PAW DFT code. Each is under its method's name: the screened hybrid HSE06; DD-r²SCAN, which is r²SCAN with a share of 1/ε∞ = 0.173 of unscreened exact exchange; the middle-range hybrid HISS; or plain r²SCAN, whose gap is too narrow. The cell has 216 sites, on r²SCAN's lattice, with a shifted 2×2×2 k-mesh and smooth cutoffs centred on 480 eV (HSE06 and HISS) and 510 eV (DD-r²SCAN and r²SCAN). Each charge's start came from a search of many sites, shapes and spins in r²SCAN and HSE06, on an earlier build. HSE06 relaxed those starts. To find two states that a downhill path joins, one charge's structure is then given the other charge and relaxed. Each method relaxed both states at those spins, and followed each along the line through the minima, with closed shells kept unpolarised. Lower electronic states were searched for at both minima's structures, and not at the other points. The points take a looser SCF tolerance than the default, which moved a test's energy by under 0.2 meV. Where the carrier leaves its orbital on the defect, the difference of the two curves is extended as a straight line. Levels have Kumagai and Oba's correction (Phys. Rev. B 89, 195205), and count from that method's own band edges. Cross-sections follow Alkauskas, Yan and Van de Walle (Phys. Rev. B 90, 075202), on each method's anharmonic curves. All take HSE06's electron–phonon coupling with the bands within 26 meV of the edge, uncorrected for the cell's charge, and a point charge's Sommerfeld factor at HSE06's harmonic mean mass. That analysis is by our own code. There is no spin–orbit coupling, dispersion term, vibrational entropy or narrowing of the gap by vibrations.", "lab_check": {"result": "This kind missed most of the marks that were set before it was compared with measurements. Only its levels passed. The figures are HSE06's, mostly for Si, Ge and GaN, and no gate oxide or silicon nitride was checked.", "levels": "Passed in HSE06 and DD-r²SCAN, and missed in the other two. 55 of 57 were found, and missed by 0.13 eV on average (10% of the gap), and by up to 0.67. DD-r²SCAN's missed by 0.13, HISS's by 0.18 and r²SCAN's by 0.28. Differences within a host missed by 0.14 eV, which is 90% of their mean size, though those over 0.2 eV had the right sign in 93% of pairs. The only three in oxides (Ga₂O₃ and ZnO) were all about 0.4 eV too shallow (34 to 71% of their depth). HSE06's gaps of GaN and AlN are 8% too narrow, and the other hybrids' 5 to 16% too wide. Oxides' gaps may be further off.", "relaxation_energies": "Missed. 20 were too large by 0.17 eV on average (53% of the measured mean), as an offset and not a factor, and the other hybrids' were larger still. In GaN about 0.07 eV of that comes from how the measured ones are defined. Changes within a host were good to 28%, and those over 0.1 eV had the right sign in 96% of pairs. Ten phonon energies were 37% too low, largely as they leave out the ions beyond the cell.", "light": "Missed. All 16 energies were too low, by 0.45 eV on average (17%; DD-r²SCAN's missed by 12% and HISS's by 11%) and by up to 1.3 in ZnO, though changes over 0.2 eV within a host all had the right sign. Ten widths in GaN were within 11% on average, but their order was unreliable.", "cross_sections": "Missed badly. 30 of 44 got a value. The 16 that release under three times their relaxation energy were off by a median factor of 10, and by up to 10⁵. The other 14 were off by a median factor of about 6,000, and by up to 10¹⁰ or more, nearly all too low, as were all 7 at attractive centres.", "barriers": "Missed. The cross-sections' own had a value for only 11, which missed by 0.02 eV on average, or as much as their size. Of the 16 classical barriers on the curves, 8 were under 0.1 eV, and the rest were 0.12 to 2.3 eV. So a high barrier or a small cross-section here doesn't show that the real capture is slow."}, "known_error": "A random sample, of 69 levels of 25 defects, was repeated in HSE06 in a cell about twice as large, at one k-point. In gaps over 2 eV the levels moved by 0.3% of the gap on average, the relaxation energies by 1.5% of their mean and the barriers by 5% of theirs. In narrower gaps those were 1.3%, 7% and 27%, the last mostly in a few cases. Cross-sections typically moved under twofold, but at worst by over 10⁵ (in Ge). By the later, fuller set of those repeats, about one in nine distances between the minima, and one in seven Huang–Rhys factors, moved by 10% or more. Searching 26 crossings in all coordinates changed their barriers by about 20% of their mean, and lowered 5 by over 0.1 eV. In a small cell, VASP's HSE06 repeated 172 sums of the two relaxation energies to 0.3% of their mean in the wider gaps, and to 0.5% in the narrower. In one more it ended in another electronic state, and was 55% higher. A barrier that rests on an extended curve is rough. Searching 61 defects again, with three times the random moves, found a lower state at 7 of their 183 stable charges (4%).", "definitions": "Q is the mass-weighted distance along the straight line from the higher charge's minimum (x = 0) to the lower's (x = 1). A charge's relaxation energy is its energy at the other's structure above its own minimum. Its phonon energy is from the cell's curvature along Q about that minimum, and its Huang–Rhys factor counts the phonons in its relaxation. A barrier on the curves is the least classical energy at which the two states meet, with the carrier at its band's edge. Tunnelling or a crossing off the line can make a real activation energy far lower, and a repulsive centre's field adds to it. Marcus's is (released − λ)²/4λ, for the mean relaxation energy λ, where the two are within twofold. A capture is inverted if it releases more than the final charge's relaxation energy. Light's energies are vertical ones, between the level and that band's edge. They're given where they lie in the gap and both charges keep the carrier on the defect, and don't show that it glows. A width is at half height, for a Gaussian. It takes one vibration along the line for all those in the cell, and so is narrower than they would give wherever soft and stiff ones both take part. A cross-section is for direct capture by many phonons alone, into one final structure, and is the coefficient over √(3kT/m), with the density-of-states mass. It leaves out capture through excited or hydrogen-like states, other vibrations, Auger capture and light, so a real one can be far larger. The carrier is taken to be in its band, though many oxides trap holes by themselves. A host's atom between the sites, with an empty site beside it, has sometimes just swung aside by about 1 Å, with its bonds whole. A small v is a vacancy.", "notes_with_values_in_HSE06_unless_they_name_another_method": ["Some of these results are doubtful; see the notes after them."], "band_gap_eV": {"HSE06": 5.3, "DD-r²SCAN": 5.59, "HISS": 6.02, "r²SCAN": 4.36}, "level_above_valence_band_eV": {"HSE06": 4.71, "DD-r²SCAN": 4.68, "HISS": 5.1, "r²SCAN": 4.0}, "distance_between_the_minima_u½Å": {"HSE06": 1.55, "DD-r²SCAN": 1.56, "HISS": 1.6, "r²SCAN": 1.52}, "longest_move_of_an_atom_Å": {"HSE06": 0.27, "DD-r²SCAN": 0.27, "HISS": 0.28, "r²SCAN": 0.26}, "states": [{"charge": 0, "net_spin_μB": 0, "structure_in_HSE06": "One N lies on a 4-fold site of C, with 3 C at 1.50 Å and 1 Al at 1.77 Å. One Al lies on a 4-fold site of C, with 1 N at 1.77 Å and 3 C at 1.77 Å. Those two atoms are 1.77 Å apart.", "relaxation_energy_eV": {"HSE06": 1.66, "DD-r²SCAN": 1.65, "HISS": 1.85, "r²SCAN": 1.5}, "phonon_energy_meV": {"HSE06": 106, "DD-r²SCAN": 105, "HISS": 110, "r²SCAN": 103}, "Huang_Rhys_factor": {"HSE06": 16.0, "DD-r²SCAN": 16.0, "HISS": 17.0, "r²SCAN": 15.0}}, {"charge": -1, "net_spin_μB": 1, "structure_in_HSE06": "One N lies 0.34 Å from a 4-fold site of C, with 2 C at 1.41 Å and 1 Al at 1.71 Å. One Al lies on a 4-fold site of C, with 1 N at 1.71 Å and 3 C at 1.78 to 1.80 Å. Those two atoms are 1.71 Å apart.", "relaxation_is_a_rough_one_from_an_extended_curve_in": "HSE06, DD-r²SCAN, HISS and r²SCAN", "relaxation_energy_eV": {"HSE06": 1.72, "DD-r²SCAN": 1.85, "HISS": 2.11, "r²SCAN": 1.52}, "phonon_energy_meV": {"HSE06": 81, "DD-r²SCAN": 83, "HISS": 84, "r²SCAN": 81}, "Huang_Rhys_factor": {"HSE06": 21.0, "DD-r²SCAN": 22.0, "HISS": 25.0, "r²SCAN": 19.0}}], "electron_capture": {"reaction": "Al_C–N_C(0) + e⁻ → Al_C–N_C(-1)", "centre": "neutral", "energy_released_eV": {"HSE06": 0.59, "DD-r²SCAN": 0.91, "HISS": 0.92, "r²SCAN": 0.36}, "barrier_rests_on_an_extended_curve_in": "HSE06, DD-r²SCAN, HISS and r²SCAN", "Marcus's_barrier_eV": {"HSE06": 0.18, "DD-r²SCAN": 0.1, "HISS": 0.14, "r²SCAN": 0.22}, "absorbed_light_that_frees_the_carrier_eV": {"HSE06": 2.25, "DD-r²SCAN": 2.56, "HISS": 2.77, "r²SCAN": 1.85}, "direct_multiphonon_cross_section_at_300_K_cm²": {"HSE06": 8.4e-18, "DD-r²SCAN": 1.4e-16, "HISS": 2.9e-17, "r²SCAN": 1.3e-18}, "its_range_among_the_hybrids_in_decades": 1.2, "in_HSE06": {"coupling_eV_per_u½Å": 0.074, "coupling_taken_at": "Al_C–N_C(-1)", "Sommerfeld_factor_at_300_K": 1.0, "coefficient_at_300_K_cm³_per_s": 1.4e-10, "cross_section_cm²": {"150 K": 5.9e-18, "450 K": 2.2e-17}, "its_activation_energy_near_300_K_eV": 0.05}}, "hole_capture": {"reaction": "Al_C–N_C(-1) + h⁺ → Al_C–N_C(0)", "centre": "attractive", "energy_released_eV": {"HSE06": 4.71, "DD-r²SCAN": 4.68, "HISS": 5.1, "r²SCAN": 4.0}, "barrier_on_the_curves_eV": {"HSE06": "over 2.5", "DD-r²SCAN": "over 2.5", "HISS": "over 2.5", "r²SCAN": "over 2.5"}, "Marcus's_barrier_eV": {"HSE06": 1.35, "DD-r²SCAN": 1.23, "HISS": 1.23, "r²SCAN": 1.03}, "emitted_light_eV": {"HSE06": 3.05, "DD-r²SCAN": 3.03, "HISS": 3.25, "r²SCAN": 2.51}, "its_width_at_0_K_eV": {"HSE06": 0.62, "DD-r²SCAN": 0.61, "HISS": 0.65, "r²SCAN": 0.58}, "doubts_on_the_cross_section": "An attractive centre often captures much faster through its hydrogen-like states.", "direct_multiphonon_cross_section_at_300_K_cm²": {"HSE06": "under 1e-24", "DD-r²SCAN": "under 1e-24", "HISS": "under 1e-24", "r²SCAN": "under 1e-24"}, "in_HSE06": {"coupling_eV_per_u½Å": 0.049, "coupling_taken_at": "Al_C–N_C(-1)", "Sommerfeld_factor_at_300_K": 16.0}}, "agreement_between_methods": {"the_level_lies": {"in the gap's upper half": "HSE06, DD-r²SCAN, HISS and r²SCAN"}, "the_lower_barrier_on_the_curves_is": {"the electron's": "HSE06, DD-r²SCAN, HISS and r²SCAN"}, "the_electron's_capture_is": {"not inverted": "HSE06, DD-r²SCAN, HISS and r²SCAN"}, "the_hole's_capture_is": {"inverted": "HSE06, DD-r²SCAN, HISS and r²SCAN"}, "range_of_λ_among_the_hybrids_as_percent_of_its_mean": 16}, "atoms_in_HSE06": {"orbital_that_takes_the_carrier": "By Löwdin's projections at x = 0.5 and one k-point, which can make like atoms differ, it has 40% on C1 (mostly p) and 25% on N1 (mostly p), and 6% on the half of the atoms that is furthest from the defect.", "bonds_and_near_distances_that_change_most_Å_from_0_to_-1": ["C1–N1 1.504 → 2.001", "C3–N1 1.504 → 1.412", "C2–N1 1.504 → 1.412", "C1–C8 1.561 → 1.485", "C1–C7 1.561 → 1.485", "N1–Al1 1.768 → 1.706"], "columns": "atom | place at x = 0, in Å from the defect's middle | move to x = 1, in Å | moments at x = 0 and 1, in μB", "nearest_atoms": ["N1 | 0.51 -0.51 -0.51 | -0.12 0.12 -0.21 | 0.00 0.20", "Al1 | -0.51 0.51 0.51 | 0.06 -0.06 -0.02 | 0.00 0.01", "C1 | 1.31 -1.31 0.49 | 0.10 -0.10 0.19 | 0.00 0.42", "C2 | -0.49 -1.31 -1.31 | -0.02 0.04 -0.07 | 0.00 0.01", "C3 | 1.31 0.49 -1.31 | -0.04 0.02 -0.07 | 0.00 0.01", "C4 | -1.53 -0.52 1.53 | 0.01 0.00 0.00 | 0.00 0.00", "C5 | -1.53 1.53 -0.52 | 0.01 -0.01 0.02 | 0.00 0.00", "C6 | 0.52 1.53 1.53 | 0.00 -0.01 0.00 | 0.00 0.00", "C7 | 0.37 -2.17 1.40 | 0.02 -0.02 0.04 | 0.00 0.03", "C8 | 2.17 -0.37 1.40 | 0.02 -0.02 0.04 | 0.00 0.03"]}, "curves_in_HSE06": {"columns": "x | Q in u½Å | the cell's energy in eV above its own minimum, of Al_C–N_C(0) | of Al_C–N_C(-1). Brackets mark a point that the curve leaves out, as one charge's electrons are changing their state there or before it, and a dash one that wasn't obtained.", "points": ["-0.68 | -1.05 | 2.662 | (3.517)", "-0.54 | -0.83 | 1.451 | (2.486)", "-0.38 | -0.59 | 0.639 | (1.702)", "-0.24 | -0.38 | 0.228 | (1.305)", "0.00 | 0.00 | 0.000 | (1.049)", "0.25 | 0.39 | 0.163 | (0.890)", "0.50 | 0.78 | 0.550 | 0.472", "0.75 | 1.16 | 1.064 | 0.122", "1.00 | 1.55 | 1.662 | 0.000", "1.27 | 1.97 | 2.382 | 0.133", "1.57 | 2.44 | 3.310 | 0.583", "1.91 | 2.96 | 4.462 | 1.382", "2.27 | 3.52 | 5.925 | 2.586"]}, "host_crystal": {"primitive_cell_Å": ["0.0000 1.7799 -1.7799", "-1.7799 -1.7799 0.0000", "0.0000 1.7799 1.7799"], "supercell_matrix": [[-3, 0, 3], [-3, 0, -3], [-3, -6, -3]], "nearest_image_Å": 10.7, "means_over_directions_in_r²SCAN": {"optical_permittivity": 5.78, "static_permittivity": 5.78}, "masses_of_one_band_and_valley_in_HSE06": {"electron": {"density_of_states": 0.48, "harmonic_mean": 0.37}, "hole": {"density_of_states": 0.61, "harmonic_mean": 0.33}}}, "notes_on_the_results": {"notes_with_values_in_HSE06_unless_they_name_another_method": ["In HSE06, DD-r²SCAN and HISS the carrier changes its orbital on the defect between the minima. The curves keep to one orbital, so barriers beyond that change are less sure.", "In DD-r²SCAN, HISS and r²SCAN the bound on the hole's barrier holds only on this straight line. Two parabolas with the mean relaxation energy would cross at under half that height, so a bent path may be far lower."]}, "run_times": ["HSE06 relaxation and search for lower electronic states in our DFT code, 3 runs (216 atoms): 26 to 33 s each on one H100.", "HSE06 in our DFT code: both charges' relaxations, the points of both curves, and the searches for lower electronic states (216 atoms): 224 s on one H100.", "HSE06 relaxation of the perfect supercell, and band edges in the primitive cell, in our DFT code (216 atoms): 11 s on one H200.", "HSE06 electron–phonon couplings with the band edges in our DFT code (216 atoms): 146 s on one H100.", "DD-r²SCAN in our DFT code: both charges' relaxations, the points of both curves, and the searches for lower electronic states (216 atoms): 295 s on one H100.", "DD-r²SCAN relaxation of the perfect supercell, and band edges in the primitive cell, in our DFT code (216 atoms): 16 s on one H200.", "HISS in our DFT code: both charges' relaxations, the points of both curves, and the searches for lower electronic states (216 atoms): 281 s on one H100.", "HISS relaxation of the perfect supercell, and band edges in the primitive cell, in our DFT code (216 atoms): 32 s on one H200.", "r²SCAN in our DFT code: both charges' relaxations, the points of both curves, and the searches for lower electronic states (216 atoms): 1,333 s on 32 vCPUs (Intel Xeon 6975P-C).", "r²SCAN relaxation of the perfect supercell, and band edges in the primitive cell, in our DFT code (216 atoms): 22 s on 32 vCPUs (AMD EPYC)."]}